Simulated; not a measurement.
{"property": "adsorption energy", "adsorbate": "MgCp2", "adsorbate_name": "bis(cyclopentadienyl)magnesium", "adsorbate_formula": "C10H10Mg", "surface": "bare Pt(111)", "series": ["Adsorption of the compounds MCp2 on bare Pt(111), changing the central atom M", "Adsorption of MgCp2 on the close-packed faces of bare metals, changing the metal"], "definition": "The energy of the slab with one adsorbate, less those of the relaxed clean slab and the free adsorbate, so that a negative one means binding. It has no zero-point, thermal or spin–orbit term.", "method": "Plane-wave PAW DFT, with a dipole correction and Gaussian smearing of 0.2 eV, extrapolated to none. r²SCAN+rVV10 relaxed the slabs at a cutoff of 570 eV with a Γ-centred 3×3 mesh. rev-vdW-DF2 and vdW-DF2 each relaxed the lowest structure and its references again, with no search of its own (so a looser form may be lower in it) and with the slab scaled to its own lattice, at 510 eV (570 for vdW-DF2). The free adsorbate is in a box, at Γ with 0.01 eV of smearing, relaxed from a conformer that the learned potential OrbMol chose. The DFT code's cutoffs are the middle of a smooth edge, and its single points have its search for lower electronic states. The slab's runs have no spin.", "slab": "The slab was cut from the bulk crystal, with 4 atomic layers. The lowest 2 are held at the bulk's places. Its cell has 64 Pt, and one adsorbate on one side, which is 0.94 per nm².", "search": "The learned potential PET-MAD with D3 and another learned potential proposed poses from 240 starts and 48 further moves. DFT took a few steps in 14 trials, and went on to relax 4. The search was for the whole molecule, and didn't look for its reactions, whose products may lie much lower. A further search with PET-MAD, from 80 more starts, let the molecule's ligands slip on its metal, and DFT's trials include its best whole poses. Starts were put in contact, so a barrier may lie between the gas and a structure here.", "known_errors": "Against 16 measured energies of NH₃ and small organic molecules on Cu, Ag, Au and Pt, r²SCAN+rVV10 failed our check. It missed them by 0.22 eV on average (31% of their mean), always binding too strongly, and changes between like cases by 0.22 eV (42%). The other methods' errors in the energies were 11% in rev-vdW-DF2, 34% in vdW-DF2 and 55% in RPBE (4 cases). None of those adsorbates had Mg. Against the RPA on its own structures, on Cu, Ru, Mo and TiN, r²SCAN+rVV10 bound molecules more strongly by 0.42 eV on average (44%, in 38 cases), and atoms and radicals by 0.45 eV (12%, in 17). rev-vdW-DF2 did so by 21% and 13%. In 70 random cases, two searches that were at least as thorough as this one differed by over 0.05 eV in five (by up to 1.2 eV, or about 50%), and in a sixth only one of them found a minimum with the molecule whole. So a lower structure is missed in a few per cent or more. In 25 cases, 1.3 to 2 times the area moved the energy by 0.02 eV on average (1%), and 0.19 at most. On ten metallic faces two more held layers moved CO's and O's energies by 0.06 eV on average (2%), and by 0.13 at most.", "notes": ["A ligand has slipped or loosened, so that 5 of the molecule's 10 Mg–C bonds are still near a normal length.", "The energies here count from the unsheared slab, with the crystal's own stacking."], "doubts": ["Some of these results are doubtful; see the notes after them."], "adsorption_energy_eV": {"r²SCAN+rVV10": -3.22, "rev-vdW-DF2": -2.82, "vdW-DF2": null}, "why_null": {"vdW-DF2": "It didn't keep this form in that functional. It is split into C5H5Mg (bonded to the surface's Pt) and C5H5 (bonded to the surface's Pt). Within the adsorbate 5 Mg–C bonds opened."}, "agreement": "The 2 functionals agree on the sign. They span 0.40 eV, or 12% of r²SCAN+rVV10's value.", "in_r²SCAN+rVV10": {"geometry": {"about": "A bond here is a distance within 0.4 Å of the sum of two covalent radii, or 0.3 Å with H.", "binding": "Its Mg is bonded to 3 Pt of the surface; 4 of its C are each bonded to 1 Pt of the surface. Within the adsorbate 4 Mg–C bonds opened.", "bonds_to_the_surface": {"adsorbate Mg (which had bonds to 10 C) to surface Pt": {"ang": [2.54, 2.59, 2.83], "bond_index_ICOBI": [0.17, 0.19, 0.08]}, "adsorbate C (which had bonds to 2 C, 1 H and 1 Mg) to surface Pt": {"ang": [2.08, 2.13, 2.15, 2.24], "bond_index_ICOBI": [0.6, 0.53, 0.53, 0.4]}}, "height_of_its_lowest_C_over_the_outermost_Pt_ang": 2.0, "its_most_changed_bonds_free_and_adsorbed_ang": {"Mg–C": [[2.322, 4.44], [2.322, 4.076], [2.322, 3.408], [2.322, 2.986]], "C–C": [[1.418, 1.508], [1.418, 1.501], [1.418, 1.368], [1.418, 1.467]], "C–H": [[1.08, 1.097], [1.08, 1.095], [1.08, 1.091], [1.08, 1.089]]}, "largest_move_in_the_slab_but_for_H_ang": {"Pt": 0.26}, "shortest_distance_to_its_periodic_images_ang": 3.01}, "parts_of_the_energy_eV": {"straining_the_slab": 0.48, "straining_the_adsorbate": 5.05, "between_its_periodic_images_without_the_slab": -0.06, "joining_the_two_in_those_shapes": -8.69}, "rVV10's_term_within_the_whole_eV": -1.05, "bader_charges_e": {"net_on_the_adsorbate's_atoms": 1.02, "at_its_closest_bonds_before_and_after": {"adsorbate Mg (which had bonds to 10 C)": [1.71, 1.67], "adsorbate C (which had bonds to 2 C, 1 H and 1 Mg)": [-0.2, -0.04], "surface Pt": [-0.05, -0.37]}}, "dipole_of_the_free_adsorbate_debye": 0.0, "work_function_clean_and_covered_eV": [5.82, 4.02], "d_band_centre_of_the_clean_site_from_the_fermi_level_eV": {"Pt": -2.36}, "other_relaxed_structures": [{"binding": "Its Mg is bonded to 3 Pt of the surface; 2 of its C are each bonded to 1 Pt of the surface.", "closest_bonds": ["adsorbate Mg (which had bonds to 10 C) to surface Pt, 2.63 Å", "adsorbate Mg (which had bonds to 10 C) to surface Pt, 2.63 Å"], "energy_from_the_same_zero_eV": -2.58}, {"binding": "3 of its C are each bonded to 1 Pt of the surface.", "closest_bonds": ["adsorbate C (which had bonds to 2 C, 1 H and 1 Mg) to surface Pt, 2.09 Å", "adsorbate C (which had bonds to 2 C, 1 H and 1 Mg) to surface Pt, 2.14 Å"], "energy_from_the_same_zero_eV": -1.68}], "structure": {"about": "In Å, from the slab's nearest atom, with z along the outward normal.", "cell_ang": [[11.102, 0.0, 0.0], [-5.551, 9.615, 0.0], [0.0, 0.0, 28.0]], "adsorbate": ["Mg -5.02 -1.40 1.95", "C -0.98 -1.90 2.07", "C -2.23 -1.99 2.83", "C -2.81 -0.75 2.89", "C -2.03 0.22 2.12", "C -0.69 -0.43 1.91", "H -0.16 -2.55 2.38", "H -2.60 -2.91 3.25", "H -3.66 -0.46 3.51", "H -2.05 1.27 2.41", "H 0.13 -0.03 2.53", "C -5.68 -2.54 3.93", "C -6.33 -1.24 3.92", "C -7.32 -1.26 2.95", "C -7.31 -2.56 2.29", "C -6.28 -3.33 2.97", "H -4.88 -2.84 4.60", "H -6.10 -0.42 4.58", "H -8.00 -0.45 2.70", "H -8.26 -3.04 2.06", "H -6.04 -4.36 2.73"], "nearest_atoms_of_the_slab": ["Pt 0.00 0.00 0.00", "Pt -1.32 -2.45 0.04", "Pt -2.78 0.13 0.11", "Pt -6.91 -2.38 0.09", "Pt -4.08 -2.43 -0.18", "Pt -5.53 0.09 -0.10", "Pt -9.67 -2.40 -0.17", "Pt -8.30 -4.80 -0.14", "Pt -8.30 0.05 -0.14", "Pt -1.35 2.47 -0.14", "Pt -5.50 -4.80 -0.13", "Pt 0.04 -4.81 -0.12", "Pt -4.15 2.46 -0.11", "Pt 1.41 2.42 -0.12", "Pt -2.74 -4.81 -0.11"]}}, "as_the_other_functionals_relaxed_it": {"rev-vdW-DF2": {"lattice_longer_by_percent": 0.7, "bond_from_its_Mg_to_Pt_ang": 2.56}}, "orbital_levels_from_the_vacuum_eV": {"about": "An empty level within 1.2 eV of the vacuum is left out.", "r²SCAN+rVV10": {"free_adsorbate": {"highest_filled": -5.53}}}, "notes_on_the_results": {"doubts": ["It counts as whole, but has 4 Mg–C bonds stretched by over 18%, and so has gone part of the way to a reaction."]}, "runs_below": "They are those on the slab with its adsorbate, and any that ran out of memory. The references' had like inputs, and are left out with their warnings. The first steps were stopped after six on purpose, which the DFT code can call a failure.", "run_times": ["relaxations with a learned potential, and not DFT (85 atoms): 26 s on one shared H100.", "search for poses with the learned potential PET-MAD-S 1.6.0 and D3, 2 runs (85 atoms): 1,308 to 1,464 s each on 16 vCPUs (AMD EPYC).", "r²SCAN+rVV10 first steps from several poses in the DFT code, 4 runs (85 atoms): 880 to 1,828 s each on 8 vCPUs (AMD EPYC).", "r²SCAN+rVV10 relaxation, 4 runs (85 atoms): 387 to 1,253 s each on 8 vCPUs (AMD EPYC, Intel Xeon).", "r²SCAN+rVV10 single point, 3 runs (85 atoms): 419 to 1,626 s each on 8 vCPUs (AMD EPYC, Intel Xeon).", "rev-vdW-DF2 relaxation (85 atoms): 1,726 s on 8 vCPUs (Intel Xeon).", "rev-vdW-DF2 single point (85 atoms): 95 s on 8 vCPUs (AMD EPYC).", "vdW-DF2 relaxation (85 atoms): 3,299 s on 8 vCPUs (Intel Xeon).", "vdW-DF2 single point (85 atoms): 158 s on 16 vCPUs (Intel Xeon)."]}